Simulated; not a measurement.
{"formula": "Ag2Mg3F8", "space_group": "C2/m", "property": "lattice thermal conductivity", "of": {"temperature_K": 600}, "method": {"name": "the phonons' Boltzmann equation with three-phonon, four-phonon and isotope scattering, and wave-like tunnelling between branches, on forces from r²SCAN", "program": "The DFT code, phono3py 4.13 and FourPhonon 1.3, with our own scripts for the force constants", "known_error": "In our tests near 300 K, some in PBEsol, crystals that were too anharmonic for this method or had imaginary modes came out at 0.3 to 4 times the measured value."}, "notes": ["The crystal is taken as perfectly ordered, and any mixing of its elements on one kind of site, as in a solid solution, would usually lower the conductivity, and greatly if their masses differ widely.", "An element's sites are numbered in the order in which the structure lists them.", "Wavevectors q are in the reciprocal axes of the conventional cell.", "The remaining notes are on the crystal's structure and ground state.", "r²SCAN puts Cu's and Ag's filled d levels too high, so such a compound's gap is typically 1 to 2 eV too narrow, and can close."], "caution": "Some of these results are doubtful; see the notes after them.", "values": {"conductivity_W_per_m_K": null}, "structure": {"cell": {"a": 11.486, "b": 6.135, "c": 5.23, "beta": 71.46}, "sites": [["Ag", "4i", 0.2755, 0, 1.1605], ["Mg", "2a", 0, 0, 0], ["Mg", "4h", 0, 0.2594, 0.5], ["F", "4i", 0.0916, 0, 0.6008], ["F", "4i", 0.3984, 0, 0.4462], ["F", "8j", 0.0969, 0.2212, 0.1163]], "relaxed_in": "r²SCAN", "starting_structure": "a calculated one from the Alexandria database"}, "ground_state": {"method": "r²SCAN", "program": "dft", "energy_above_hull_meV_per_atom": 64, "magnetic_order": "none"}, "notes_on_the_results": {"notes": ["The conductivity isn't settled, since in displacements as large as thermal motion's at 600 K the cubic forces are 31.5% of the harmonic ones, and we trust force constants of the lattice at rest only up to 30%. The fitted force constants give no imaginary phonon.", "Its phonons' widths are on average 9.9% of their frequencies, where we trust this perturbation theory only up to 8%. The solution itself came to 1.28 W/(m K), as a mean over directions. That and the figures below may be far off, and count as no values. In our tests, crystals that were too anharmonic mostly came out at 0.4 to 0.9 times their measured conductivities, but CuI at 4 times. The force constants were fitted to the forces in 108 randomly displaced supercells, with Born charges found by perturbation theory with r²SCAN.", "By direction, the solution came to 0.93 W/(m K) along a, 1.31 along b and 1.71 along c, and its principal values are 0.81, 1.31 and 1.71. The lowest lies 3° from the normal to b and c.", "The heat capacity is 2.95 MJ/(m³ K). In displacements as large as classical thermal motion's, the cubic forces are 32% of the harmonic ones. The strongest bonds set that figure, which says little of a loosely held atom. Over all the modes, most of which carry little heat, the phonons' widths are on average 9.9% of their frequencies. Four-phonon collisions make 23% of the scattering of those that carry the heat.", "Half of the heat is carried by phonons below 49 cm⁻¹, and nine tenths below 319, in a spectrum that reaches 574. Half is carried by free paths of over 2.9 nm, in modes that hold 1.4% of the heat capacity. Half is carried by phonons that are faster than 2.0 km/s, and half by those that live longer than 1.7 ps. These medians follow whichever modes still carry the heat, so more scattering can raise them. Those figures are of the mean over directions. In the worst one, half of the heat is carried by modes that hold 0.28% of the heat capacity, and the carriers' velocities have a median component that way of 1.4 km/s, and their lifetimes a median of 2.7 ps. In the best, those are 1.6%, 1.7 km/s and 1.2 ps.", "By frequency, in steps of 50 cm⁻¹ from zero, the shares of the heat are 51, 16, 8, 7, 3, 4, 4 and 2%, with 5% above 400. By branch, counted from the lowest at each wavevector, the first 6 carry 18, 23, 20, 2, 2 and 1%, and the other 33 together 35%.", "These are the 8 modes with the largest shares of the heat on this mesh of 630 wavevectors, each with its number of equivalent wavevectors, its frequency, speed and lifetime, and their joint share: branch 3 at q = (1/5, 0, 0), ×2, 27 cm⁻¹, 4.4 km/s, 8.5 ps, 2.6%; branch 3 at q = (0, 0, 1/9), ×2, 35 cm⁻¹, 4.4 km/s, 6.2 ps, 2.4%; branch 3 at q = (1/5, 0, 1/9), ×2, 39 cm⁻¹, 4.5 km/s, 5.9 ps, 2.3%; branch 2 at q = (1/5, 1/7, 0), ×4, 22 cm⁻¹, 2.4 km/s, 10 ps, 2.3%; branch 3 at q = (0, 1/7, 0), ×2, 36 cm⁻¹, 3.8 km/s, 5.1 ps, 1.7%; branch 3 at q = (1/5, 1/7, 0), ×4, 41 cm⁻¹, 3.6 km/s, 3.4 ps, 1.6%; branch 3 at q = (1/5, 1/7, 1/9), ×4, 48 cm⁻¹, 3.5 km/s, 3.4 ps, 1.4%; branch 2 at q = (0, 1/7, 0), ×2, 18 cm⁻¹, 2.2 km/s, 12 ps, 1.4%. The modes nearest Γ also stand for the longer waves that the mesh misses, so their shares, and those of the lowest frequencies, depend on the mesh. The four-phonon rates are sampled at random, so the lifetime and share of a mode that is scattered mostly that way can be far off.", "It would be 17% higher without four-phonon scattering, the same with one isotope of each element, and the same by relaxation times, which treat every collision as resisting the flow. Tunnelling between modes gives 47% of it, or 0.60 W/(m K), which is left out of the shares of the heat above. Our own correction for the longest sound waves, which phono3py's mesh samples poorly, gives 6% of the conductivity. In grains of 100 nm, whose walls scatter every phonon, it is 1.22 W/(m K), or 95% as much. That includes 0.60 W/(m K) of tunnelling, which was calculated again with the walls' scattering added to the modes' widths. Of the heat in those grains, tunnelling aside, half is carried below 55 cm⁻¹ and nine tenths below 328, and the lowest three branches carry 56%. With tunnelling, the conductivity within such a grain is 0.87 W/(m K) along a, 1.26 along b and 1.64 along c. Tunnelling isn't calculated again for the mean values without four-phonon scattering and with one isotope of each element, but is held at 0.60 W/(m K).", "By the fitted force constants, the lowest optical mode at Γ is 66 cm⁻¹, moving the atoms mostly along b, with 83% of its kinetic energy on Ag and 12% on F; and the lowest mode of the waves that double the cell, at q = (1/2, 1/2, 1/2), is 40 cm⁻¹, moving the atoms mostly along c, with 67% of its kinetic energy on Ag and 24% on F (12% on F3 and 11% on F2). A mode can be low because its atoms are heavy, so these shares needn't show which atom is held most loosely.", "At 600 K its phonons are strongly damped. Heat then also shifts their frequencies, which is left out, and can change the value by a third or more.", "A separate calculation of its harmonic spectrum, by frozen waves, found no imaginary mode at its own wavevectors.", "The remaining notes are on the crystal's structure and ground state.", "The crystal's relaxation moved far from the starting structure."]}, "run_times": {"this_property": ["Drawing of randomly displaced supercells: 1 s on 4 vCPUs (Intel Xeon).", "r²SCAN single point, 72 runs: from 9 s (39 atoms, 4 k-points) to 21 s (65 atoms, 4 k-points) on 4 vCPUs (AMD EPYC), summing to 19 min.", "r²SCAN single point, 40 runs: from 7 s to 20 s (both of those: 52 atoms, 2×2×2 k-mesh) on 16 vCPUs, summing to 6.8 min.", "r²SCAN DFPT permittivity and Born charges with their ground state (13 atoms, 60 k-points, further k-points of its own for the field's response): 25 s on 16 vCPUs (AMD EPYC).", "phono3py and FourPhonon, phonon Boltzmann transport with three-phonon scattering and randomly sampled four-phonon processes, after a fit of force constants to given forces (13 atoms, 630 three-phonon q-points): 5.9 min on 16 vCPUs (Intel Xeon).", "Together these used 4.8 vCPU-hours."]}}